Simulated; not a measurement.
{"formula": "Cs2GaAcI6", "space_group": "C2/m", "property": "orbital make-up of the electronic states", "method": {"name": "r²SCAN+rVV10, with Löwdin's projections of the states", "program": "our DFT code", "known_error": "In our tests on 61 crystals, our DFT code and VASP agreed within 0.05 eV on a centre and 1 point on a share nine times in ten, but another choice of orbitals often changes a share by 10 to 60% of itself, and typically moves a centre by 0.1 eV, or by 0.3 for an early metal's d and 0.7 for a metal's p."}, "notes": ["Our DFT code projects the states on free atoms' orbitals, made orthogonal by Löwdin's method, and our own script averages over energy, so counts and shares are approximate.", "A shell's centre is the mean energy of the middle 80% of its filled states, over all its element's atoms, and its marks are the means around their 10% and 90% points. Its count includes its share of the bonds, so a formally empty shell has one too.", "Energies are from the valence-band top, and states are counted down to −12 eV, or −17 for Cs 5p, Ga 4s, Ga 4p, Ac 6d and I 5p. A shell may have gaps between its marks, so its centre is a mean and needn't be a level. Weight in a distant band can pull a mark far out, and the centre too.", "The shares of the highest filled and the lowest empty state are means over any states that are degenerate with them. Those within 0.3 eV can differ, since a flatter band nearby can outweigh that state.", "The rest of the states lies in shells that aren't named, such as most elements' outer s, or in no orbital, as between the atoms. Most metals' empty p shells aren't projected on, so their neighbours' counts and shares take in part of that weight.", "The empty d shell of Cs isn't projected on, so the other atoms' shares take in part of that weight.", "The d shell of Ac is wide enough to take in part of the neighbours' states, so its weight in the filled states can be too high.", "The f shell of Ac is empty in the free atom, so its count is mixed in from other states, and its weight in the filled states depends much on the projection.", "These states are calculated without spin–orbit coupling, which would split Cs 5p and I 5p.", "The remaining notes are on the crystal's structure and ground state.", "The gap of a halide in r²SCAN+rVV10 is typically 25 to 35% too narrow, by our tests."], "structure": {"cell": {"a": 15.414, "b": 8.699, "c": 9.15, "beta": 126.74}, "sites": [["Cs", "4i", 0.2568, 0, 0.7467], ["Ga", "2a", 0, 0, 0], ["Ac", "2d", 0, 0.5, 0.5], ["I", "4i", 0.2473, 0, 0.1517], ["I", "8j", 0.0526, 0.2449, 0.3047]], "relaxed_in": "r²SCAN+rVV10", "starting_structure": "a calculated one from the Alexandria database"}, "values": {"filled_shells": {"Cs 5p": {"electrons_per_atom": 6.0, "centre_eV": -8.11, "lower_mark_eV": -8.1, "upper_mark_eV": -8.1}, "Ga 4s": {"electrons_per_atom": 1.9, "centre_eV": -3.28, "lower_mark_eV": -5.1, "upper_mark_eV": -0.2}, "Ga 4p": {"electrons_per_atom": 1.1, "centre_eV": null, "lower_mark_eV": null, "upper_mark_eV": -2.0}, "Ac 6d": {"electrons_per_atom": 1.8, "centre_eV": null, "lower_mark_eV": null, "upper_mark_eV": -1.4}, "Ac 5f": {"electrons_per_atom": 0.5, "centre_eV": -2.23, "lower_mark_eV": -10.1, "upper_mark_eV": -0.9}, "I 5p": {"electrons_per_atom": 5.4, "centre_eV": -1.8, "lower_mark_eV": -2.9, "upper_mark_eV": -1.1}}, "shares_within_0.3_eV_of_the_valence_band_top_percent": {"I 5p": 56, "Ga 4s": 34, "Ac 6d": 3, "Ac 5f": 2, "the rest": 5}, "shares_within_0.3_eV_of_the_conduction_band_bottom_percent": {"Ac 6d": 52, "Ga 4p": 28, "I 5p": 5, "the rest": 14}, "shares_of_the_highest_filled_state_percent": {"I 5p": 58, "Ga 4s": 36, "Ac 5f": 3, "the rest": 3}, "shares_of_the_lowest_empty_state_percent": {"Ac 6d": 52, "Ga 4p": 36, "I 5p": 3, "the rest": 9}}, "ground_state": {"method": "r²SCAN+rVV10", "program": "our DFT code", "energy_above_hull_meV_per_atom": 95, "magnetic_order": "none"}, "notes_on_the_results": {"notes": ["Part of Ga 4p lies far down, among the s bands, which pull its lower mark down to −12.0 eV, and can pull its centre too, which comes out at −4.11 eV, so neither is given as a value.", "Part of Ac 6d lies far down, among the s bands, which pull its lower mark down to −12.0 eV, and can pull its centre too, which comes out at −3.42 eV, so neither is given as a value.", "The highest energy at which Cs 5p holds most of the states is −8.05 eV, and the next band begins 2.95 eV above that."]}, "run_times": {"this_property": ["Our DFT code, r²SCAN+rVV10 single point with density of states (10 atoms, 4×4×4 k-mesh, 8×8×8 k-mesh for the density of states): 85 s on 16 vCPUs (Intel Xeon)."]}}